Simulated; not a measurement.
{"formula": "Bi7Ta3O18", "space_group": "P1", "property": "surface energy and band edges", "of": {"face": "(0 1 0)", "terminations": ["O, with BiO at 0.29 Å, BiO at 0.57 Å and BiO at 0.87 Å beneath it as cut", "O, with TaO at 0.15 Å beneath it as cut"]}, "method": {"name": "r²SCAN on a slab", "program": "dft"}, "notes": ["The cut parts a slightly buckled plane of atoms, and a face that ends in the whole plane can have very different values.", "The cut breaks 12.6 Bi–O (2.20 to 2.65 Å) and 3.6 Ta–O (1.98 to 2.01 Å) bonds per nm², for the two new faces together.", "The slab's two sides differ, so its energy and stress are their means, and any pair of numbers is in the order of the terminations.", "The slab is bare and stoichiometric. A learned potential (PET-OMat) chose its cut.", "The values leave out spin–orbit coupling.", "The remaining notes are on the crystal's structure and ground state.", "With spin–orbit coupling a gap in r²SCAN is usually too narrow, so it needn't be nearer the real one than the gap without."], "caution": "Some of these results are doubtful; see the notes after them.", "structure": {"cell": {"a": 6.655, "b": 7.613, "c": 16.687, "alpha": 103.15, "beta": 94.23, "gamma": 90.06}, "sites": [["Bi", "1a", 0, 0, 0], ["Bi", "1a", 0.0025, 0.4811, 0.9764], ["Bi", "1a", 0.132, 0.0336, 0.5845], ["Bi", "1a", 0.1297, 0.5413, 0.6197], ["Bi", "1a", 0.2998, 0.9045, 0.7992], ["Bi", "1a", 0.3573, 0.3889, 0.7959], ["Bi", "1a", 0.4681, 0.7556, 0.016], ["Bi", "1a", 0.4751, 0.2534, 0.0173], ["Bi", "1a", 0.6162, 0.8046, 0.616], ["Bi", "1a", 0.6292, 0.2927, 0.5884], ["Bi", "1a", 0.669, 0.0984, 0.2009], ["Bi", "1a", 0.7206, 0.5939, 0.1897], ["Bi", "1a", 0.9013, 0.7033, 0.4116], ["Bi", "1a", 0.9587, 0.2159, 0.4048], ["Ta", "1a", 0.1915, 0.8427, 0.188], ["Ta", "1a", 0.1952, 0.341, 0.1902], ["Ta", "1a", 0.418, 0.4611, 0.4167], ["Ta", "1a", 0.4237, 0.9566, 0.4119], ["Ta", "1a", 0.828, 0.6462, 0.7936], ["Ta", "1a", 0.8334, 0.1417, 0.7908], ["O", "1a", 0.1228, 0.579, 0.7598], ["O", "1a", 0.1276, 0.1781, 0.7781], ["O", "1a", 0.1179, 0.505, 0.434], ["O", "1a", 0.1239, 0.9272, 0.4443], ["O", "1a", 0.1348, 0.5978, 0.2007], ["O", "1a", 0.1625, 0.3143, 0.0606], ["O", "1a", 0.1655, 0.739, 0.0616], ["O", "1a", 0.2421, 0.0777, 0.1605], ["O", "1a", 0.2882, 0.8222, 0.6656], ["O", "1a", 0.303, 0.9275, 0.2993], ["O", "1a", 0.3086, 0.9812, 0.9652], ["O", "1a", 0.3179, 0.3677, 0.2978], ["O", "1a", 0.316, 0.4717, 0.9347], ["O", "1a", 0.333, 0.3243, 0.6473], ["O", "1a", 0.3575, 0.2192, 0.4375], ["O", "1a", 0.4568, 0.9779, 0.5372], ["O", "1a", 0.4601, 0.563, 0.5369], ["O", "1a", 0.4711, 0.6983, 0.3952], ["O", "1a", 0.4912, 0.3664, 0.156], ["O", "1a", 0.4913, 0.7872, 0.1577], ["O", "1a", 0.5472, 0.1005, 0.8026], ["O", "1a", 0.553, 0.7032, 0.8035], ["O", "1a", 0.6449, 0.0378, 0.0725], ["O", "1a", 0.6947, 0.0068, 0.4012], ["O", "1a", 0.6992, 0.4034, 0.4058], ["O", "1a", 0.7378, 0.5294, 0.0644], ["O", "1a", 0.7766, 0.5397, 0.6687], ["O", "1a", 0.7744, 0.1382, 0.6723], ["O", "1a", 0.798, 0.41, 0.8208], ["O", "1a", 0.8812, 0.7813, 0.5385], ["O", "1a", 0.8872, 0.8817, 0.764], ["O", "1a", 0.9038, 0.1604, 0.912], ["O", "1a", 0.9113, 0.8939, 0.197], ["O", "1a", 0.9153, 0.2987, 0.2016], ["O", "1a", 0.9311, 0.7474, 0.9066], ["O", "1a", 0.9693, 0.2572, 0.533]], "relaxed_in": "r²SCAN", "starting_structure": "a measured one from the Crystallography Open Database", "slab": {"atoms": 168, "thickness_A": 22.2, "surface_cell": {"a": 6.66, "b": 16.69, "gamma": 85.8}}}, "values": {"mean_surface_energy_J_per_m2": null, "ionisation_energy_eV": null, "electron_affinity_eV": null}, "ground_state": {"method": "r²SCAN", "program": "dft", "energy_above_hull_meV_per_atom": 3, "magnetic_order": "none"}, "notes_on_the_results": {"notes": ["As cut, the slab has an electric field inside, from a polar cut or from charge that passes between its sides, and it wasn't relaxed. Another termination of this face needn't have one. Such a field tilts a slab's levels, and makes its energy depend on its thickness. So its figures are unreliable, and none is given as a value.", "The remaining notes are on the crystal's structure and ground state.", "The ground state's band edges weren't searched for again with spin–orbit coupling, so its gap with that may be too wide.", "Without spin–orbit coupling, a wide gap in r²SCAN of an oxide of Bi is typically within about 10% of the measured edge of absorption."], "on_the_method": {"known_error": "None applies, since it gives no value."}}, "run_times": {"this_property": ["The learned potential PET-OMat, first guess at the structure, which DFT may not use (56 atoms): 16 s on 4 vCPUs (Intel Xeon).", "The learned potential PET-OMat, screening and relaxations of candidate slabs, 6 runs: from 3.8 min (at most 128 atoms, 1 face) to 25 min (at most 128 atoms, 9 faces) on 16 vCPUs, summing to 53 min.", "r²SCAN single point, 32 runs: from 24 s (56 atoms, 32 k-points) to 23 min (168 atoms, 32 k-points, cell with vacuum) on 16 vCPUs, summing to 4.4 h.", "r²SCAN single point, 2 runs (56 atoms, 24 k-points): 2.2 to 3.5 min each on 4 vCPUs (Intel Xeon).", "r²SCAN relaxation in a fixed cell, 2 runs (3 k-points, cell with vacuum): 4.0 min (112 atoms, 10 steps) and 9.8 min (168 atoms, 20 steps) on 16 vCPUs (Intel Xeon).", "r²SCAN single point with band energies, 3 runs: from 19 s (56 atoms, 9 k-points, bands at 1 k-point) to 6.6 min (168 atoms, 8 k-points, bands at 17 k-points, cell with vacuum) on 16 vCPUs, summing to 7.4 min.", "HSE06 single point with band energies (56 atoms, 9 k-points, bands at 3 k-points): 2.2 min on 32 vCPUs (Intel Xeon).", "Together these used 92 vCPU-hours.", "These runs were for 11 cuts of its faces together."]}}